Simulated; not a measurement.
{"material": "amorphous Ta₇₆Ti₂₄", "nominal_atomic_percent": {"Ta": 76.0, "Ti": 24.0}, "how_its_cells_were_made": "The learned potential PET-MAD-S 1.6 cooled 6 melts of about 100 atoms (starting temperature 2500 to 3000 K) at 61 to 210 K/ps, with its pressure corrected to DFT's, to 45% of their starting temperature, and then to 300 K in a few ps. VASP, in r²SCAN at one k-point, without spin, then relaxed each glass's atoms and volume at 0 K. So fast a quench leaves more disorder than a real glass has, and the composition may really crystallise or unmix.", "cell": "Number 1 of 6. One cell's values scatter about the glass's.", "atoms_in_the_cell": {"Ta": 76, "Ti": 24}, "structure": {"method": "A learned potential's quench, relaxed in r²SCAN by VASP.", "cubic_cell_side_angstrom": 12.232, "positions_angstrom": {"Ta": [[9.47, 2.12, 11.88], [8.83, 12.0, 9.58], [7.59, 7.03, 3.32], [0.43, 5.44, 2.81], [2.18, 6.51, 4.92], [5.92, 6.24, 10.87], [11.44, 0.44, 10.72], [1.36, 11.32, 9.6], [10.25, 4.46, 6.9], [0.4, 4.36, 8.16], [0.32, 3.91, 5.05], [5.63, 3.35, 6.27], [9.86, 10.79, 12.16], [4.94, 0.72, 11.98], [10.83, 3.21, 2.18], [2.72, 2.48, 6.95], [0.73, 7.3, 0.79], [7.58, 12.06, 0.01], [9.43, 2.77, 4.68], [10.48, 7.91, 11.54], [8.69, 1.46, 7.13], [12.03, 10.73, 5.27], [4.47, 1.24, 4.95], [3.32, 6.36, 11.97], [2.34, 9.37, 5.43], [6.9, 10.41, 4.18], [6.16, 8.49, 8.64], [7.82, 4.94, 5.4], [2.45, 3.9, 9.87], [4.57, 8.52, 3.89], [0.4, 10.29, 0.34], [7.36, 9.01, 11.46], [5.36, 10.41, 0.98], [6.35, 3.12, 3.59], [10.14, 5.64, 4.11], [8.78, 9.21, 9.23], [8.94, 6.98, 6.99], [2.9, 9.09, 1.4], [3.16, 10.98, 11.38], [3.98, 11.1, 3.77], [8.09, 6.58, 0.57], [6.04, 0.39, 2.52], [1.08, 11.15, 2.97], [5.13, 3.71, 8.9], [1.6, 6.97, 7.77], [10.24, 9.45, 7.01], [3.2, 3.87, 4.1], [9.46, 11.82, 5.11], [5.51, 4.95, 1.51], [11.77, 1.8, 6.47], [5.92, 11.06, 9.94], [4.55, 8.7, 11.06], [11.29, 9.88, 9.9], [4.18, 7.71, 6.68], [8.1, 9.5, 1.87], [7.68, 4.23, 11.23], [3.37, 5.0, 6.9], [4.12, 2.41, 1.88], [11.22, 11.9, 7.89], [0.62, 5.98, 10.56], [1.26, 2.51, 2.28], [5.2, 5.83, 4.58], [6.78, 8.11, 5.76], [11.72, 0.66, 1.1], [1.87, 1.14, 4.53], [7.71, 10.7, 6.97], [3.77, 6.62, 9.26], [5.56, 7.69, 1.34], [11.42, 1.03, 3.82], [2.1, 11.94, 6.87], [5.89, 0.81, 7.72], [2.05, 1.46, 11.69], [0.93, 1.69, 8.93], [10.67, 5.36, 0.45], [3.43, 9.73, 8.58], [4.64, 3.47, 11.47]], "Ti": [[1.62, 8.55, 10.53], [10.3, 2.36, 9.07], [11.16, 7.18, 8.66], [2.17, 4.26, 0.63], [6.17, 5.92, 7.6], [7.03, 0.84, 5.18], [6.94, 1.76, 10.16], [7.91, 3.89, 8.39], [0.7, 9.43, 7.67], [6.88, 2.48, 0.86], [9.47, 8.8, 4.53], [10.38, 7.74, 2.13], [8.44, 4.37, 2.22], [2.87, 12.2, 1.61], [3.12, 6.4, 2.45], [10.62, 10.66, 2.68], [0.67, 8.4, 3.3], [3.72, 0.94, 9.33], [4.98, 10.56, 6.39], [8.38, 6.64, 9.85], [8.91, 0.95, 2.41], [12.13, 3.23, 11.38], [11.75, 7.27, 5.78], [10.28, 4.88, 9.92]]}}, "density": {"method": "The volume that VASP's r²SCAN gave after the learned potential's quench.", "known_error": "Against 31 measured amorphous metals it was 3% high on average, and its root-mean-square error in a change was 9%.", "g_per_cm3": 13.5}, "resistivity": {"method": "Calculated by the Kubo–Greenwood formula, in r²SCAN without spin, by our plane-wave PAW DFT code, at 500 eV on a shifted 3×3×3 mesh. The formula's delta function is broadened to a half-width of 0.1 eV at 1/e of its height. The conductivity is averaged over the axes. The structure is VASP's relaxed one, with no thermal motion, so the temperature enters only by the Fermi function. Spin–orbit coupling, localisation beyond the cell, and a real sample's impurities, voids and surfaces are left out.", "known_error": "It narrowly missed our bar on 93 measured amorphous metals with under 40% of Mn, Fe and Co. It was about 10% low on average, and the root-mean-square error of the logarithm was 26% (32% among films), against 53% for one constant. By a split made afterwards, the 71 that are based on transition metals give 21% against 28%, with 83% of clearly different pairs in the right order, where our bar is 85%. All ten that measure over 300 µΩ cm came out at 0.4 to 0.7 of that. Only one of the 93 held nitrogen, and none was a boride or phosphide of an early transition metal.", "at_300_k_microohm_cm": 148.0, "at_other_broadenings_microohm_cm": {"0.05 eV": 152.0, "0.2 eV": 147.0, "0.4 eV": 141.0}, "notes_on_the_results": {"cautions": ["Among the checked alloys that were calculated at 100 to 200 µΩ cm, one constant did as well as this method (22%), so a small difference from another such alloy may not be real."]}}, "density_of_states": {"method": "Our sums over the same levels, in r²SCAN without spin, by our plane-wave PAW DFT code, each broadened by exp(−x²/s²) with s = 0.15 eV, and counting both spins.", "known_error": "It wasn't checked against measurements. A measured Sommerfeld coefficient is larger than the bare one, by the electrons' coupling to vibrations and spins.", "at_the_fermi_level_per_ev_and_atom": 0.94}, "run_times": ["r²SCAN ground state and Kubo–Greenwood sums in our DFT code (100 atoms): 388 s on 16 vCPUs (AMD EPYC)."]}